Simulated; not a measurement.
{"formula": "MgSc5S6", "space_group": "C2/m", "property": "Bader charges", "method": {"name": "r²SCAN, with Bader's analysis of the density", "program": "our DFT code", "known_error": "In our tests on over 100 crystals, our DFT code's and VASP's mean charges of an element differed by 0.01 e in the median, and by about 0.3 e at most, in perchlorates, where our DFT code's match a calculation with all the electrons."}, "notes": ["A Bader charge is not an oxidation state: in a salt it's usually smaller, and in an alloy it also counts how the atoms share the space.", "Our own script averages the atoms' charges, and gives any maximum of the density on a bond between two like atoms of a non-metal or metalloid to those atoms.", "Electrons between the atoms, as in an electride, count as an atom's unless the density has a maximum there."], "values": {"mean_charges_e": {"Mg": 1.71, "Sc": 1.63, "S": -1.64}, "mean_basin_volumes_Å3": {"Mg": 5.4, "Sc": 10.8, "S": 25.4}}, "structure": {"cell": {"a": 6.37, "b": 11.069, "c": 6.378, "beta": 109.51}, "sites": [["Mg", "2a", 0, 0, 0], ["Sc", "2d", 0, 0.5, 0.5], ["Sc", "4g", 0, 0.3334, 0], ["Sc", "4h", 0, 0.1654, 0.5], ["S", "4i", 0.2451, 0, 0.7557], ["S", "8j", 0.2464, 0.1639, 0.2483]], "relaxed_in": "r²SCAN", "starting_structure": "a calculated one from the Alexandria database"}, "ground_state": {"method": "r²SCAN", "program": "our DFT code", "energy_above_hull_meV_per_atom": 44, "magnetic_order": "none"}, "run_times": {"this_property": ["Our DFT code, r²SCAN single point with Bader charges (12 atoms, 8×8×8 k-mesh): 14 s on 16 vCPUs (AMD EPYC)."]}}